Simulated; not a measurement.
{"formula": "Gd2CuO4", "space_group": "I4/mmm", "property": "magnetic order and moments", "units": {"net spin moment": "μB per formula unit", "spin moment of Gd": "μB", "spin moment of Cu": "μB"}, "notes": ["An atom's calculated moment is the spin within a sphere whose radius is about 0.4 of its shortest bond. That isn't what is measured: in an ionic crystal it leaves out part of the ion's spin, a tenth in one test. So no difference from a measured moment is worked out.", "A ground state's magnetic order is among collinear orders.", "A ground state's net spin moment is of the spins alone.", "A ground state's spin moment of Gd is of the spin within an atomic sphere.", "A ground state's spin moment of Cu is of the spin within an atomic sphere.", "A hybrid's magnetic order is among a few collinear orders from r²SCAN's search.", "The starting structure is a calculated one from the Materials Project, with 7 atoms in the primitive cell.", "The ground states with a U are in r²SCAN+U (U = 3 eV on Cu).", "Each ground state has the lowest of a few collinear magnetic orders, which needn't be the real crystal's.", "A method without structure_from relaxed the crystal itself. Its time sums all of its runs on this crystal, with any search of magnetic orders. A method with structure_from starts from that ground state, whose runs its time leaves out, and so does one with relaxed_again_from, which then relaxes the crystal by its own method. Runs on elements and free atoms, which many crystals share, are mostly left out too. Machines differ, so like runs' times can differ severalfold. K-points are counted before symmetry."], "notes_on_several_methods": [{"methods": ["LDA", "BLYP", "PBE", "PBEsol", "revPBE", "RPBE", "PBE+D3", "revPBE+D3"], "note": "The ground state's runs didn't search the filling of the open d or f shell, so a state of lower energy, perhaps with a gap, may have been missed."}], "calculated": {"the local density approximation": [{"method": "LDA", "program": "dft", "qualified_as": {"net spin moment": "in its own antiferromagnetic order"}, "values": {"magnetic order": "antiferromagnetic", "net spin moment": 0.0, "spin moment of Gd": 6.74, "spin moment of Cu": 0.0}, "vCPU_hours": 0.48, "longest_run": "LDA relaxation (7 atoms, 512 k-points, spin-polarised, 5 steps): 88 s on 4 vCPUs (Intel Xeon)"}], "GGAs": [{"method": "BLYP", "program": "dft", "qualified_as": {"net spin moment": "in its own antiferromagnetic order"}, "values": {"magnetic order": "antiferromagnetic", "net spin moment": 0.0, "spin moment of Gd": 6.79, "spin moment of Cu": 0.0}, "vCPU_hours": 0.56, "longest_run": "BLYP relaxation (7 atoms, 400 k-points, spin-polarised, 9 steps): 1.8 min on 4 vCPUs (Intel Xeon)"}, {"method": "PBE", "program": "dft", "qualified_as": {"net spin moment": "in its own antiferromagnetic order"}, "values": {"magnetic order": "antiferromagnetic", "net spin moment": 0.0, "spin moment of Gd": 6.78, "spin moment of Cu": 0.0}, "vCPU_hours": 0.53, "longest_run": "PBE relaxation (7 atoms, 400 k-points, spin-polarised, 8 steps): 97 s on 4 vCPUs (Intel Xeon)"}, {"method": "PBEsol", "program": "dft", "qualified_as": {"net spin moment": "in its own antiferromagnetic order"}, "values": {"magnetic order": "antiferromagnetic", "net spin moment": 0.0, "spin moment of Gd": 6.76, "spin moment of Cu": 0.0}, "vCPU_hours": 0.54, "longest_run": "PBEsol single point with band energies (7 atoms, 972 k-points, bands at 210 k-points, spin-polarised): 89 s on 4 vCPUs (Intel Xeon)"}, {"method": "revPBE", "program": "dft", "qualified_as": {"net spin moment": "in its own antiferromagnetic order"}, "caution": "Some of these results are doubtful; see the notes after them.", "values": {"magnetic order": "antiferromagnetic", "net spin moment": 0.0, "spin moment of Gd": 6.79, "spin moment of Cu": 0.0}, "vCPU_hours": 0.54, "longest_run": "revPBE relaxation (7 atoms, 400 k-points, spin-polarised, 7 steps): 87 s on 4 vCPUs (Intel Xeon)", "notes_on_the_results": {"notes": ["The order that is lowest in the list has no final run to set against this one, so the pattern of the opposed spins is in doubt."]}}, {"method": "RPBE", "program": "dft", "qualified_as": {"net spin moment": "in its own antiferromagnetic order"}, "values": {"magnetic order": "antiferromagnetic", "net spin moment": 0.0, "spin moment of Gd": 6.8, "spin moment of Cu": 0.07}, "vCPU_hours": 0.7, "longest_run": "RPBE relaxation (7 atoms, 400 k-points, spin-polarised, 7 steps): 89 s on 4 vCPUs (Intel Xeon)"}], "GGAs with dispersion forces": [{"method": "PBE+D3", "program": "dft", "qualified_as": {"net spin moment": "in its own antiferromagnetic order"}, "values": {"magnetic order": "antiferromagnetic", "net spin moment": 0.0, "spin moment of Gd": 6.78, "spin moment of Cu": 0.0}, "vCPU_hours": 0.47, "longest_run": "PBE+D3 relaxation (7 atoms, 400 k-points, spin-polarised, 7 steps): 79 s on 4 vCPUs (Intel Xeon)"}, {"method": "revPBE+D3", "program": "dft", "qualified_as": {"net spin moment": "in its own antiferromagnetic order"}, "caution": "Some of these results are doubtful; see the notes after them.", "values": {"magnetic order": "antiferromagnetic", "net spin moment": 0.0, "spin moment of Gd": 6.78, "spin moment of Cu": 0.0}, "vCPU_hours": 0.54, "longest_run": "revPBE+D3 single point with band energies (7 atoms, 972 k-points, bands at 210 k-points, spin-polarised): 1.7 min on 4 vCPUs (Intel Xeon)", "notes_on_the_results": {"notes": ["The order that is lowest in the list has no final run to set against this one, so the pattern of the opposed spins is in doubt."]}}], "meta-GGAs": [{"method": "r²SCAN", "program": "dft", "qualified_as": {"net spin moment": "in its own antiferromagnetic order"}, "values": {"magnetic order": "antiferromagnetic", "net spin moment": 0.0, "spin moment of Gd": 6.85, "spin moment of Cu": 0.48}, "vCPU_hours": 2.7, "longest_run": "r²SCAN relaxation (14 atoms, 600 k-points, spin-polarised, 6 steps): 2.8 min on 16 vCPUs (AMD EPYC)"}, {"method": "r²SCAN+D3", "program": "dft", "qualified_as": {"net spin moment": "in its own antiferromagnetic order"}, "values": {"magnetic order": "antiferromagnetic", "net spin moment": 0.0, "spin moment of Gd": 6.84, "spin moment of Cu": 0.48}, "vCPU_hours": 1.7, "longest_run": "r²SCAN+D3 relaxation (14 atoms, 600 k-points, spin-polarised, 6 steps): 1.9 min on 16 vCPUs (AMD EPYC)"}, {"method": "r²SCAN+D4", "program": "dft", "qualified_as": {"net spin moment": "in its own antiferromagnetic order"}, "values": {"magnetic order": "antiferromagnetic", "net spin moment": 0.0, "spin moment of Gd": 6.84, "spin moment of Cu": 0.48}, "vCPU_hours": 1.8, "longest_run": "r²SCAN+D4 relaxation (14 atoms, 600 k-points, spin-polarised, 8 steps): 2.3 min on 16 vCPUs (AMD EPYC)"}, {"method": "r²SCAN+rVV10", "program": "dft", "qualified_as": {"net spin moment": "in its own antiferromagnetic order"}, "values": {"magnetic order": "antiferromagnetic", "net spin moment": 0.0, "spin moment of Gd": 6.84, "spin moment of Cu": 0.48}, "vCPU_hours": 2.8, "longest_run": "r²SCAN+rVV10 relaxation (14 atoms, 600 k-points, spin-polarised, 6 steps): 2.3 min on 16 vCPUs (AMD EPYC)"}], "functionals with a Hubbard U": [{"method": "r²SCAN+U", "program": "dft", "qualified_as": {"net spin moment": "in its own antiferromagnetic order"}, "values": {"magnetic order": "antiferromagnetic", "net spin moment": 0.0, "spin moment of Gd": 6.85, "spin moment of Cu": 0.56}, "vCPU_hours": 1.7, "longest_run": "r²SCAN+U relaxation (14 atoms, 200 k-points, spin-polarised, 6 steps): 92 s on 16 vCPUs (AMD EPYC)"}], "hybrid functionals": [{"method": "B3LYP", "program": "dft", "qualified_as": {"magnetic order": "its energy against the other sort of order wasn't established", "net spin moment": "in its own antiferromagnetic order"}, "values": {"magnetic order": "antiferromagnetic", "net spin moment": 0.0, "spin moment of Gd": 6.86, "spin moment of Cu": 0.61}, "vCPU_hours": 18, "longest_run": "B3LYP relaxation (14 atoms, 64 k-points, spin-polarised, 7 steps): 15 min on 16 vCPUs (AMD EPYC)"}, {"method": "HSE06", "program": "dft", "qualified_as": {"net spin moment": "in its own antiferromagnetic order"}, "values": {"magnetic order": "antiferromagnetic", "net spin moment": 0.0, "spin moment of Gd": 6.86, "spin moment of Cu": 0.66}, "vCPU_hours": 13, "longest_run": "HSE06 relaxation (14 atoms, 64 k-points, spin-polarised, 6 steps): 10 min on 16 vCPUs (AMD EPYC)"}, {"method": "HSE06+D3", "program": "dft", "qualified_as": {"magnetic order": "its energy against the other sort of order wasn't established", "net spin moment": "in its own antiferromagnetic order"}, "values": {"magnetic order": "antiferromagnetic", "net spin moment": 0.0, "spin moment of Gd": 6.85, "spin moment of Cu": 0.65}, "vCPU_hours": 14, "longest_run": "HSE06+D3 relaxation (14 atoms, 64 k-points, spin-polarised, 7 steps): 15 min on 16 vCPUs (Intel Xeon)"}, {"method": "HSEsol", "program": "dft", "qualified_as": {"magnetic order": "its energy against the other sort of order wasn't established", "net spin moment": "in its own antiferromagnetic order"}, "values": {"magnetic order": "antiferromagnetic", "net spin moment": 0.0, "spin moment of Gd": 6.85, "spin moment of Cu": 0.64}, "vCPU_hours": 14, "longest_run": "HSEsol relaxation (14 atoms, 64 k-points, spin-polarised, 6 steps): 14 min on 16 vCPUs (AMD EPYC)"}, {"method": "PBE0", "program": "dft", "qualified_as": {"magnetic order": "its energy against the other sort of order wasn't established", "net spin moment": "in its own antiferromagnetic order"}, "values": {"magnetic order": "antiferromagnetic", "net spin moment": 0.0, "spin moment of Gd": 6.86, "spin moment of Cu": 0.66}, "vCPU_hours": 14, "longest_run": "PBE0 relaxation (14 atoms, 64 k-points, spin-polarised, 5 steps): 12 min on 16 vCPUs (Intel Xeon)"}, {"method": "r²SCAN0", "program": "dft", "qualified_as": {"magnetic order": "its energy against the other sort of order wasn't established", "net spin moment": "in its own antiferromagnetic order"}, "values": {"magnetic order": "antiferromagnetic", "net spin moment": 0.0, "spin moment of Gd": 6.89, "spin moment of Cu": 0.71}, "vCPU_hours": 17, "longest_run": "r²SCAN0 relaxation (14 atoms, 64 k-points, spin-polarised, 6 steps): 20 min on 16 vCPUs (Intel Xeon)"}, {"method": "r²SCANh", "program": "dft", "qualified_as": {"magnetic order": "its energy against the other sort of order wasn't established", "net spin moment": "in its own antiferromagnetic order"}, "values": {"magnetic order": "antiferromagnetic", "net spin moment": 0.0, "spin moment of Gd": 6.87, "spin moment of Cu": 0.61}, "vCPU_hours": 14, "longest_run": "r²SCANh relaxation (14 atoms, 64 k-points, spin-polarised, 6 steps): 14 min on 16 vCPUs (AMD EPYC)"}]}}